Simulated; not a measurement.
{"material": "amorphous Si₀.₉Ba₀.₁O₁.₆₃N₀.₁₈ on GaN", "family": "amorphous insulators on GaN and silicon carbide", "design": {"channel": "GaN", "host": "Si", "guest": "Ba", "share": 0.1, "nitrogen": 0.1}, "what": "one cell of amorphous Si₀.₉Ba₀.₁O₁.₆₃N₀.₁₈", "formula": "Ba4N8O66Si37", "method": "Quenched from the melt with the learned potential PET-MAD, which also gave the vibrations, and relaxed with its cell in r²SCAN (our DFT code). The gap with vibrations is from one snapshot, so its difference from the gap at rest is noisy. A gap is at Γ. It passes over one filled level for every 20 anions, and up to as many empty ones that are spread over fewer than ten atoms. The optical permittivity is from r²SCAN in VASP.", "check_against_measurements": {"summary": "Barriers for holes were compared with 18 photoemission values from three groups, mostly of simple oxides on GaN. A change of insulator within one group's values was 0.63 eV off, against 1.03 eV for predicting no change, but among the metal oxides alone it was hardly better than predicting no change. Barriers for electrons failed the same check (1.6 eV off, no better than no change), and oxynitrides, the interface's own dipole and the other properties are unchecked.", "properties": {"barrier for holes": {"bar": "missed, with an error in a change of 0.63 eV, where 0.5 was allowed and predicting no change gives 1.03", "least_change_taken_as_resolved": "0.65 eV"}}, "failed": {"barrier for electrons": "an error in a change of 1.63 eV, against a bar of 0.50 and 1.60 for predicting no change"}}, "known_limit": "Against 12 measured cases on GaN and SiC, ten of this method's conduction edges were within about 0.8 eV, as often high as low. MgO's was about 3 eV too low, and that of an oxide of Al and Ti 1.5 eV too high. So a change in the barrier for electrons between insulators was no better than predicting none.", "caveats": ["By our own rule, a cell is partly crystallised if its cations' strongest Bragg peak is over half a perfect crystal's. Glassy ones have 0.15 to 0.4 of it, and some lie between.", "The hybrid's gaps of these glasses can miss those of real films by about 2 eV either way. Silica's is 9.9 eV against a measured 8.9 (Afanas'ev and Stesmans, 2000), and MgO's barriers on GaN are 2.3 eV for holes and 0.1 for electrons, against a measured 1.2 and 2.8 (Supardan and colleagues, 2019)."], "quench_ps": 13.8, "partly_crystallised": false, "density_g_cm3": 2.634, "optical_permittivity_zz": 2.364, "gap_ev": {"r2scan": 4.288, "hse06": 5.321, "dielectric_dependent_pbe0": 7.738, "dielectric_dependent_pbe0_with_vibrations": 7.493}, "cations": {"Ba": {"anions_around": 4.75, "median_bond_angstrom": 2.723}, "Si": {"anions_around": 4.027, "median_bond_angstrom": 1.635}}, "largest_force_left_ev_angstrom": 0.039, "structure_from_learned_potential": {"lattice_angstrom": [[12.051, 0.0, 0.0], [0.0, 12.051, 0.0], [0.0, 0.0, 12.051]], "sites_fractional": [["N", 0.1973, 0.721, 0.5273], ["O", 0.1942, 0.109, 0.9308], ["O", 0.6225, 0.6684, 0.3748], ["O", 0.3038, 0.3607, 0.7284], ["Si", 0.251, 0.216, 0.9873], ["Si", 0.761, 0.0622, 0.5924], ["Si", 0.7363, 0.6883, 0.2927], ["Si", 0.2027, 0.6831, 0.6634], ["O", 0.1028, 0.5152, 0.1617], ["O", 0.9549, 0.5097, 0.3321], ["O", 0.1969, 0.3235, 0.9246], ["Si", 0.5429, 0.9965, 0.1412], ["O", 0.5837, 0.9976, 0.8302], ["O", 0.5261, 0.4861, 0.1943], ["Si", 0.7433, 0.4011, 0.5878], ["Si", 0.9094, 0.0807, 0.9502], ["Si", 0.2316, 0.8529, 0.4916], ["O", 0.5286, 0.4742, 0.439], ["O", 0.0048, 0.8542, 0.1977], ["Si", 0.1868, 0.3299, 0.79], ["O", 0.499, 0.131, 0.6709], ["Si", 0.5688, 0.1977, 0.5755], ["O", 0.2317, 0.2096, 0.1217], ["Si", 0.6455, 0.6216, 0.9321], ["O", 0.9009, 0.2546, 0.3891], ["O", 0.4831, 0.4807, 0.6947], ["Si", 0.1776, 0.1225, 0.2109], ["O", 0.6132, 0.0825, 0.2235], ["O", 0.137, 0.9339, 0.4464], ["O", 0.4068, 0.3557, 0.3135], ["O", 0.5343, 0.5683, 0.993], ["O", 0.7415, 0.5306, 0.9483], ["O", 0.6308, 0.9214, 0.0748], ["Si", 0.9214, 0.2457, 0.5237], ["O", 0.2513, 0.7797, 0.7461], ["O", 0.5352, 0.9155, 0.6304], ["N", 0.9842, 0.3149, 0.2093], ["O", 0.7789, 0.0757, 0.921], ["O", 0.8764, 0.3896, 0.0281], ["Si", 0.0341, 0.9381, 0.1037], ["Si", 0.3224, 0.9203, 0.2733], ["Si", 0.5024, 0.1949, 0.0007], ["O", 0.2475, 0.8272, 0.2083], ["Si", 0.2193, 0.8075, 0.0743], ["N", 0.746, 0.4886, 0.4717], ["O", 0.9354, 0.9684, 0.0177], ["O", 0.4711, 0.2503, 0.4945], ["N", 0.4493, 0.9075, 0.2089], ["Si", 0.5141, 0.3569, 0.2252], ["O", 0.7731, 0.2324, 0.1566], ["Si", 0.1216, 0.0907, 0.8155], ["Si", 0.6726, 0.7961, 0.1019], ["Si", 0.0575, 0.5352, 0.8089], ["O", 0.3349, 0.8622, 0.3941], ["O", 0.9366, 0.1865, 0.0277], ["O", 0.2777, 0.0452, 0.2622], ["O", 0.6985, 0.7354, 0.9817], ["O", 0.5946, 0.6259, 0.5816], ["Si", 0.0365, 0.2717, 0.3541], ["Ba", 0.2148, 0.1193, 0.5475], ["O", 0.3777, 0.9705, 0.7786], ["Si", 0.6488, 0.2127, 0.1983], ["O", 0.6461, 0.3074, 0.5936], ["Si", 0.8711, 0.5075, 0.9645], ["O", 0.7783, 0.9403, 0.5483], ["O", 0.1168, 0.3904, 0.3441], ["O", 0.1539, 0.6931, 0.0721], ["O", 0.3476, 0.8044, 0.0296], ["Si", 0.6734, 0.0955, 0.8425], ["O", 0.1278, 0.1756, 0.3246], ["N", 0.5551, 0.7233, 0.1364], ["O", 0.7568, 0.5562, 0.2563], ["Si", 0.8916, 0.2815, 0.1087], ["Si", 0.3545, 0.463, 0.6581], ["O", 0.0876, 0.6356, 0.7247], ["O", 0.3447, 0.4254, 0.5235], ["Ba", 0.2469, 0.5855, 0.3575], ["O", 0.9888, 0.0941, 0.8435], ["N", 0.7512, 0.7967, 0.2155], ["O", 0.7073, 0.4789, 0.6921], ["O", 0.1419, 0.9013, 0.0247], ["Si", 0.4422, 0.3715, 0.4445], ["Si", 0.5022, 0.5943, 0.1215], ["Si", 0.427, 0.7798, 0.1385], ["Ba", 0.5895, 0.889, 0.449], ["Si", 0.8325, 0.5414, 0.3702], ["Si", 0.0779, 0.5887, 0.0485], ["O", 0.0782, 0.0556, 0.1571], ["O", 0.055, 0.2577, 0.5039], ["O", 0.9274, 0.5178, 0.8414], ["Si", 0.623, 0.5661, 0.464], ["Si", 0.4985, 0.9973, 0.7242], ["O", 0.2868, 0.5751, 0.6726], ["N", 0.1561, 0.991, 0.732], ["Si", 0.0337, 0.4379, 0.2465], ["O", 0.6081, 0.6347, 0.8037], ["N", 0.5428, 0.2705, 0.1153], ["O", 0.3801, 0.6456, 0.1692], ["O", 0.7261, 0.1094, 0.7172], ["O", 0.1474, 0.2098, 0.745], ["Ba", 0.9409, 0.884, 0.3892], ["O", 0.0982, 0.4214, 0.7519], ["O", 0.6537, 0.111, 0.5156], ["O", 0.382, 0.2341, 0.9586], ["O", 0.4798, 0.0706, 0.0501], ["Si", 0.596, 0.5555, 0.6978], ["O", 0.3011, 0.9177, 0.5887], ["O", 0.8779, 0.1289, 0.5684], ["Si", 0.2676, 0.9135, 0.7224], ["O", 0.6, 0.195, 0.9056], ["O", 0.8349, 0.6786, 0.3929], ["O", 0.9431, 0.5954, 0.0413], ["O", 0.8648, 0.3457, 0.5945], ["O", 0.1204, 0.5445, 0.9292], ["O", 0.6165, 0.3007, 0.2988]]}, "structure_after_r2scan": {"lattice_angstrom": [[12.012, -0.491, 0.186], [-0.491, 12.13, 0.067], [0.186, 0.067, 11.949]], "sites_fractional": [["N", 0.1903, 0.7177, 0.5265], ["O", 0.2032, 0.1013, 0.9293], ["O", 0.6295, 0.6665, 0.3715], ["O", 0.2969, 0.3714, 0.7366], ["Si", 0.26, 0.2103, 0.9856], ["Si", 0.7588, 0.0671, 0.5916], ["Si", 0.7437, 0.6926, 0.2846], ["Si", 0.2034, 0.6728, 0.6586], ["O", 0.1095, 0.5318, 0.1575], ["O", 0.9559, 0.5108, 0.3234], ["O", 0.2003, 0.313, 0.9306], ["Si", 0.5404, 0.0016, 0.1417], ["O", 0.5768, 0.9969, 0.8372], ["O", 0.5123, 0.4921, 0.1942], ["Si", 0.749, 0.4068, 0.584], ["Si", 0.9073, 0.0748, 0.9586], ["Si", 0.2243, 0.851, 0.4931], ["O", 0.5326, 0.4711, 0.4412], ["O", 0.0018, 0.8419, 0.202], ["Si", 0.1816, 0.3204, 0.7967], ["O", 0.4993, 0.1266, 0.6759], ["Si", 0.5702, 0.1962, 0.5768], ["O", 0.2411, 0.2013, 0.1212], ["Si", 0.6489, 0.6266, 0.935], ["O", 0.9095, 0.2577, 0.3877], ["O", 0.4853, 0.4841, 0.6958], ["Si", 0.1784, 0.1201, 0.2161], ["O", 0.6014, 0.0907, 0.2299], ["O", 0.1331, 0.9306, 0.4525], ["O", 0.4093, 0.3433, 0.3166], ["O", 0.5294, 0.574, 0.9926], ["O", 0.7377, 0.5371, 0.9595], ["O", 0.6319, 0.9316, 0.0796], ["Si", 0.9273, 0.2563, 0.5233], ["O", 0.245, 0.7709, 0.7439], ["O", 0.534, 0.9161, 0.634], ["N", 0.9943, 0.3188, 0.2014], ["O", 0.7785, 0.0664, 0.9227], ["O", 0.8636, 0.3851, 0.0317], ["Si", 0.0284, 0.9358, 0.1132], ["Si", 0.3136, 0.9177, 0.27], ["Si", 0.5099, 0.199, 0.9998], ["O", 0.2375, 0.8215, 0.2044], ["Si", 0.2143, 0.8173, 0.0674], ["N", 0.7511, 0.4934, 0.4663], ["O", 0.9273, 0.9678, 0.0348], ["O", 0.4734, 0.2438, 0.4973], ["N", 0.4414, 0.9083, 0.2056], ["Si", 0.5163, 0.3618, 0.2234], ["O", 0.7756, 0.2269, 0.1666], ["Si", 0.125, 0.0782, 0.8198], ["Si", 0.6695, 0.8068, 0.1022], ["Si", 0.0512, 0.5128, 0.8098], ["O", 0.3255, 0.8594, 0.3908], ["O", 0.9351, 0.1876, 0.0265], ["O", 0.2707, 0.0402, 0.2649], ["O", 0.6989, 0.7447, 0.9831], ["O", 0.6085, 0.6279, 0.5803], ["Si", 0.0464, 0.2789, 0.3514], ["Ba", 0.21, 0.1173, 0.5477], ["O", 0.3727, 0.9601, 0.7837], ["Si", 0.6466, 0.2208, 0.2023], ["O", 0.6488, 0.3089, 0.596], ["Si", 0.8629, 0.5031, 0.9686], ["O", 0.7723, 0.9481, 0.5432], ["O", 0.1214, 0.4039, 0.3379], ["O", 0.1458, 0.7062, 0.036], ["O", 0.345, 0.8145, 0.0243], ["Si", 0.6757, 0.0932, 0.8469], ["O", 0.1363, 0.1862, 0.3254], ["N", 0.5453, 0.732, 0.1366], ["O", 0.7611, 0.5627, 0.2461], ["Si", 0.894, 0.2806, 0.1093], ["Si", 0.3573, 0.465, 0.6557], ["O", 0.091, 0.6069, 0.718], ["O", 0.3471, 0.4107, 0.5272], ["Ba", 0.256, 0.5872, 0.3689], ["O", 0.9928, 0.0799, 0.8525], ["N", 0.7496, 0.8059, 0.2125], ["O", 0.7126, 0.4827, 0.6886], ["O", 0.1414, 0.9155, 0.0336], ["Si", 0.4449, 0.3627, 0.4468], ["Si", 0.4909, 0.6001, 0.1203], ["Si", 0.4183, 0.7821, 0.1326], ["Ba", 0.5848, 0.8855, 0.4485], ["Si", 0.8369, 0.5482, 0.3584], ["Si", 0.0772, 0.5903, 0.0399], ["O", 0.068, 0.0529, 0.1758], ["O", 0.0628, 0.2697, 0.5029], ["O", 0.9188, 0.5054, 0.8421], ["Si", 0.6313, 0.5658, 0.4628], ["Si", 0.4959, 0.9938, 0.7291], ["O", 0.2966, 0.5775, 0.6517], ["N", 0.1537, 0.9788, 0.7366], ["Si", 0.0382, 0.4451, 0.2405], ["O", 0.6226, 0.6352, 0.8033], ["N", 0.5492, 0.2767, 0.1144], ["O", 0.366, 0.6445, 0.1606], ["O", 0.7267, 0.109, 0.7187], ["O", 0.1529, 0.1983, 0.7471], ["Ba", 0.9356, 0.8928, 0.3927], ["O", 0.0821, 0.3941, 0.7643], ["O", 0.6558, 0.1158, 0.5159], ["O", 0.3928, 0.2349, 0.9541], ["O", 0.4823, 0.0741, 0.0503], ["Si", 0.6058, 0.5569, 0.6976], ["O", 0.2983, 0.9183, 0.5873], ["O", 0.8806, 0.138, 0.572], ["Si", 0.2625, 0.906, 0.7227], ["O", 0.6132, 0.1964, 0.9068], ["O", 0.8449, 0.6846, 0.38], ["O", 0.9423, 0.5911, 0.0403], ["O", 0.8692, 0.356, 0.5876], ["O", 0.1155, 0.5286, 0.9278], ["O", 0.6195, 0.3147, 0.2966]]}, "run_times": ["r²SCAN and HSE06 on the channel's crystal in our DFT code (4 atoms): 11 s on 16 vCPUs (Intel Xeon).", "melt, quench and vibrations of the glass with PET-MAD, 6 runs (115 atoms): 1,349 to 2,740 s each on 4 vCPUs (AMD EPYC, Intel Xeon).", "r²SCAN relaxation of the glass in our DFT code, 6 runs (115 atoms): 161 to 673 s each on 16 vCPUs (Intel Xeon).", "levels of the glass in our DFT code, once with HSE06 and twice with dielectric-dependent PBE0, 6 runs (115 atoms): 286 to 429 s each on 16 vCPUs (Intel Xeon).", "melt and quench of the insulator on the channel with PET-MAD, 10 runs (295 atoms): 573 to 3,715 s each on 16 vCPUs (AMD EPYC, Intel Xeon).", "r²SCAN relaxation of the stack in our DFT code, 10 runs (385 atoms): 445 to 1,154 s each on 16 vCPUs (Intel Xeon)."]}